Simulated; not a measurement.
{"formula": "La3CuSiS7", "space_group": "P6_3", "property": "point defect", "of": {"defect": "Pr on La's site"}, "method": {"name": "HSE06 supercell at one k-point, with the atoms held where r²SCAN left them after a search in PBEsol, and corrected for its size, with the 4f electrons of Pr held in the core, as many as Pr³⁺ has", "program": "VASP 6.6.1, with our DFT code for the band gap and the permittivities, and pydefect 0.10.1 for the correction", "known_error": "This sort of defect wasn't checked systematically, but donors' levels deeper than 0.1 eV were 0.3 eV from measured ones on average, and anion vacancies' 0.5 eV; any level at which the 4f shell of Pr gains or loses an electron is missing, and so is any charge that needs one."}, "notes": ["Charges from +2 to −2 were calculated, in a supercell of 48 atoms whose images lie 10.4 Å apart. There, at one mean-value k-point, away from Γ, VASP relaxed 16 defect structures with PBEsol, and then, with r²SCAN, the best at each charge that the defect held. A relaxation stops, often at its first step in the second functional, once it is predicted to gain under 4 meV more in the first or 8 meV in the second, and that gain is counted. One that runs out of steps may have up to 50 meV left. The size correction (after Kumagai and Oba) uses a static permittivity of 14.1 to 15.8 by axis.", "An electron that might trap itself beside it wasn't sought. Only the nearest neighbours are listed, so longer bonds may be left out.", "The remaining notes are on the crystal's structure and ground state.", "r²SCAN puts Cu's and Ag's filled d levels too high, so such a compound's gap is typically 0.6 to 1.1 eV too narrow, and can close."], "caution": "Some of these results are doubtful; see the notes after them.", "values": {"host_band_gap_eV": 2.67, "stable_charges": null, "transition_levels": [{"charges": "+1/0", "above_valence_band_eV": null, "below_conduction_band_eV": null}]}, "structure": {"cell": {"a": 10.358, "c": 5.851}, "sites": [["La", "6c", 0.1233, 0.3568, 0], ["Cu", "2a", 0, 0, 0.0223], ["Si", "2b", "1/3", "2/3", 0.4138], ["S", "2b", "1/3", "2/3", 0.7732], ["S", "6c", 0.0843, 0.2466, 0.5135], ["S", "6c", 0.1161, 0.5899, 0.2752]], "relaxed_in": "r²SCAN", "starting_structure": "a calculated one from the Materials Project"}, "ground_state": {"method": "r²SCAN", "program": "our DFT code", "energy_above_hull_meV_per_atom": 0, "magnetic_order": "none"}, "notes_on_the_results": {"notes": ["VASP then ran HSE06 on two of the defect's structures and on the perfect cell, with the atoms held. Those are the states that were stable in r²SCAN or might become so, and the hybrid hasn't tested any other charge. The valence-band top is the perfect cell's highest level, moved by r²SCAN's step from its k-point to the true top, and the gap of 2.7 eV is HSE06's by our DFT code.", "The study in r²SCAN has these doubts. A hole traps itself beside it by 0.21 eV, and in the perfect crystal by perhaps 0.19 eV, so the defect hardly binds it, and the energy and levels at a charge of +1 aren't counted. The hybrid ran only on its structures, so a level beside a charge of +1 isn't settled here either.", "A carrier is widely spread in the hybrid. In so small a cell its exchange with itself and the size correction then make its level too deep, so that isn't settled.", "As the Fermi level rises through the gap, the defect's charge seems to go from +1 to 0. (+1/0) isn't settled, and came out 0.10 eV above the valence-band top and 2.57 eV below the conduction-band bottom. No negative state was found to be stable in the gap.", "Counting from the valence-band top, the study from r²SCAN's energies, in the same gap, has (+1/0) at 0.21 eV. That study's energy at a charge of +1 isn't plain r²SCAN's, whose self-interaction tends to spread a carrier. The trapped hole's energy is taken from its orbital, as calculated in the same structure without that carrier. Not all of that study's levels are settled.", "At a charge of 0, it has 8 S at 2.87 to 3.16 Å and 1 Cu at 3.25 Å, where La had 8 S at 2.88 to 3.17 Å and 1 Cu at 3.25 Å. At a charge of +1, with one unpaired electron and 46% of the atoms' spin on one Cu, it has 8 S at 2.86 to 3.12 Å and 1 Cu at 3.24 Å, where La had 8 S at 2.88 to 3.17 Å and 1 Cu at 3.25 Å.", "At a charge of +1 a carrier has a wide orbital, which in so small a cell gains up to 0.12 eV too much by exchange with itself, so it may be bound that much less.", "The 4f electrons of Pr are held in the core, so any band edge, level or trapping that they would bring is left out. Much of the conduction-band bottom lies on La, whose 4f levels r²SCAN misplaces, so the defect's levels are less sure than usual.", "HSE06 often makes so wide a gap too narrow, by a few tenths of an eV or, in the widest, by over 2 eV, so levels may lie further from one edge or both than is given, and one just inside the true gap may be missed."]}, "run_times": {"this_property": ["Our DFT code, r²SCAN single point (24 atoms, 36 k-points): 25 s on 4 vCPUs (AMD EPYC).", "Our DFT code, HSE06 single point with band energies (24 atoms, 36 k-points, bands at 2 k-points): 3.6 min on 32 vCPUs (AMD EPYC).", "Our DFT code, r²SCAN single point with band energies (24 atoms, 45 k-points, bands at 4 k-points): 33 s on 4 vCPUs (AMD EPYC).", "Our DFT code, r²SCAN DFPT Γ-point phonons, permittivity and Born charges with their ground state (24 atoms, 45 k-points, further k-points of its own for the field's response): 2.7 min on 16 vCPUs (AMD EPYC).", "pydefect, finite-size charge corrections, 21 runs: 2 to 5 s each on 4 vCPUs, summing to 49 s.", "Its runs, timed or not, include those on the perfect crystal, and the semilocal search for the defect's structures."]}}